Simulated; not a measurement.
{"formula": "ThGeO4", "space_group": "I4_1/a", "property": "orbital make-up of the electronic states", "method": {"name": "r²SCAN, with Löwdin's projections of the states", "program": "our DFT code", "known_error": "In our tests on 61 crystals, our DFT code and VASP agreed within 0.05 eV on a centre and 1 point on a share nine times in ten, but another choice of orbitals often changes a share by 10 to 60% of itself, and typically moves a centre by 0.1 eV, or by 0.3 for an early metal's d and 0.7 for a metal's p."}, "notes": ["Our DFT code projects the states on free atoms' orbitals, made orthogonal by Löwdin's method, and our own script averages over energy, so counts and shares are approximate.", "A shell's centre is the mean energy of the middle 80% of its filled states, over all its element's atoms, and its marks are the means around their 10% and 90% points. Its count includes its share of the bonds, so a formally empty shell has one too.", "What a shell has below the lowest energy that is counted, as in the 2s bands of N, O and F, is left out, so its count can be short.", "Energies are from the valence-band top, and states are counted down to −12 eV, or −17 for Ge 4s. A shell may have gaps between its marks, so its centre is a mean and needn't be a level. Weight in a distant band can pull a mark far out, and the centre too.", "The shares of the highest filled and the lowest empty state are means over any states that are degenerate with them. Those within 0.3 eV can differ, since a flatter band nearby can outweigh that state.", "In reality the 5f states of Th are much changed by spin–orbit coupling and by correlation, which are left out, so their figures are only a rough guide.", "The rest of the states lies in shells that aren't named, such as most elements' outer s, or in no orbital, as between the atoms. Most metals' empty p shells aren't projected on, so their neighbours' counts and shares take in part of that weight.", "The d shell of Th is wide enough to take in part of the neighbours' states, so its weight in the filled states can be too high.", "The f shell of Th is empty in the free atom, so its count is mixed in from other states, and its weight in the filled states depends much on the projection.", "r²SCAN puts the empty f levels of Th too low, so their share of the lowest empty states can be too high.", "These states are calculated without spin–orbit coupling, which would split Th 5f and Th 6d.", "The remaining notes are on the crystal's structure and ground state.", "The gap in r²SCAN is typically 20 to 30% too narrow, by our tests."], "values": {"filled_shells": {"Th 6d": {"electrons_per_atom": 1.3, "centre_eV": -2.89, "lower_mark_eV": -5.0, "upper_mark_eV": -1.2}, "Th 5f": {"electrons_per_atom": 0.6, "centre_eV": -1.78, "lower_mark_eV": -4.2, "upper_mark_eV": -0.4}, "Ge 4s": {"electrons_per_atom": 0.6, "centre_eV": -6.56, "lower_mark_eV": -10.4, "upper_mark_eV": -5.9}, "Ge 4p": {"electrons_per_atom": 0.9, "centre_eV": -3.77, "lower_mark_eV": -4.5, "upper_mark_eV": -2.3}, "O 2p": {"electrons_per_atom": 4.9, "centre_eV": -1.95, "lower_mark_eV": -4.6, "upper_mark_eV": -0.3}}, "shares_within_0.3_eV_of_the_valence_band_top_percent": {"O 2p": 95, "Th 5f": 2, "Th 6d": 1, "the rest": 2}, "shares_within_0.3_eV_of_the_conduction_band_bottom_percent": {"Th 5f": 43, "Ge 4s": 20, "Th 6d": 12, "O 2p": 7, "Ge 4p": 1, "the rest": 17}, "shares_of_the_highest_filled_state_percent": {"O 2p": 95, "Th 5f": 3, "the rest": 2}, "shares_of_the_lowest_empty_state_percent": {"Th 5f": 30, "Ge 4s": 22, "O 2p": 9, "Th 6d": 2, "the rest": 37}}, "structure": {"origin_choice": 2, "cell": {"a": 5.152, "c": 11.546}, "sites": [["Th", "4a", 0, 0.25, 0.125], ["Ge", "4b", 0, 0.25, 0.625], ["O", "16f", 0.1486, 0.0044, 0.2962]], "relaxed_in": "r²SCAN", "starting_structure": "a calculated one from the Materials Project"}, "ground_state": {"method": "r²SCAN", "program": "our DFT code", "energy_above_hull_meV_per_atom": 0, "magnetic_order": "none"}, "run_times": {"this_property": ["Our DFT code, r²SCAN single point with density of states (12 atoms, 6×6×6 k-mesh, 12×12×12 k-mesh for the density of states): 16 s on 16 vCPUs (AMD EPYC)."]}}